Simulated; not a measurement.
{"property": "core-level binding energies and their shifts (XPS)", "surface": "α-cristobalite SiO₂(101) with 4.9 single silanols per nm²", "species": "What this step leaves on the surface.", "step": "Oxidant's insertion, on α-cristobalite SiO₂(101) with 4.9 single silanols per nm²: first SiMe₂(NMe₂)₂ binds at O–H and loses NMe₂ as HNMe₂; and in this step O₃ enters a C–H bond of the grafted group's NMe₂", "equation": "O–SiMe₂(NMe₂)* + O₃ → O–SiMe₂(NMeCH₂–OOOH)*", "notation": "A star marks what is bound to the surface. The atoms before a grafted atom count the surface's hydrogens that its ligands have taken, and it may be bonded to more. Me is methyl and NMe₂ is dimethylamido.", "molecules": ["SiMe₂(NMe₂)₂, bis(dimethylamino)dimethylsilane", "O₃, ozone"], "structure_from": "r²SCAN+rVV10 in our DFT code relaxed it, after a search with a learned potential. In that functional the step's energy is -2.51 eV, where a negative one is downhill. That doesn't show that the step occurs, and the product may have lower forms.", "series": ["Core levels after a step on α-cristobalite SiO₂(101) with 4.9 single silanols per nm²: first a precursor of Si binds at O–H and loses NMe₂ as HNMe₂; and in this step O₃ enters a C–H bond of the grafted group's NMe₂, changing the rest of the precursor", "Core levels after a step on α-cristobalite SiO₂(101) with 4.9 single silanols per nm²: first SiMe₂(NMe₂)₂ binds at O–H and loses NMe₂ as HNMe₂; and in this step O₃ enters a C–H bond of the grafted group's L, changing which ligand L reacts"], "slab": "The slab was cut from the bulk crystal, with two sheets of tetrahedra. Its lowest layers are held at the bulk's places, and their cut bonds are capped with H. Its top was annealed with the learned potential PET-MAD-S 1.6, and r²SCAN+rVV10 then chose among several forms. Here its cell has 67 O, 33 Si, 27 H, 4 C and N in all, on 1.63 nm², which makes 0.61 of the added species per nm².", "definition": "A binding energy is the energy that takes one electron out of that atom's core shell, with the other electrons relaxed and the nuclei held, as in the main line of an X-ray photoelectron spectrum (XPS). It counts from the clean face's vacuum level, with the substrate's own lines held where they are on the clean face, as spectra are aligned in practice. A measured spectrum counts from the sample's Fermi level, and so lies several eV lower, so it's the distances between the lines here, the substrate's included, that compare with one. A shift is this line less the other, so that a positive one is a higher binding energy. Its initial-state part is the change in the depth of the shell's Kohn–Sham level without a hole, and its final-state part is the rest, which is negative where the hole is better screened. Satellites, multiplets and vibrations are left out.", "method": "Plane-wave PAW DFT in VASP 6.6.1, in r²SCAN, HSE06 and PBEsol, all on that one structure, with a cutoff of 450 eV, real-space projectors, Gaussian smearing of 0.05 eV, the Γ point, and the Coulomb kernel cut off across the vacuum. The PAW files are O, Si_GW, H, C and N_GW. Each energy is the difference of two self-consistent total energies, with and without the hole (ΔSCF). The hole is spherical and has no spin, and the rest of the core is frozen. The runs have no spin. The electron leaves the slab. Our own classical correction turns the thin slab, with a hole in every cell, into a thick solid with one hole. It treats the hole as a charge in a layered dielectric (after Komsa and Pasquarello, Phys. Rev. Lett. 110, 095505, 2013), whose permittivity is the slab's own answer to a field in r²SCAN. With a hole the bands' fillings are held, with few or no empty bands, so VASP's warnings of too few bands and of their order are expected. The energy is minimised until a step gains under 3 meV, or for at most 16 steps (twice, if those still gain over 30), in PBEsol from the ground state's orbitals, and then in each other functional from the last one's. That aims at the state which grows out of the ground state, though where the hole pulls an empty level down, electrons can drift into it. Charges are Bader's, from critic2, and count the hole's own. They're only a rough guide to a shift, since a hole makes its atom's basin swell, and the border between two atoms of one element moves easily. So a species' gain of Bader electrons overstates what the hole draws from the slab, most of all where its atom is bonded to the surface. A bond here is a distance within about 0.4 Å of the sum of two covalent radii. For H that is 0.3 Å, so a line's fragment may be named without an H that bridges to the surface.", "scale": "The calculation gives only differences, so each functional is made to match one measured line of each element, which no shift depends on: Si 2p3/2 at 107.1 eV in SiH4 gas (our estimate from the 107.3 eV that Ozaki et al., 2016 give for Si 2p, which we take for the doublet's centre); O 1s at 539.9 eV in H2O gas (as given by Ozaki et al., 2016); N 1s at 405.52 eV in NH3 gas (as given by Jana and Herbert, 2023); C 1s at 290.84 eV in CH4 gas (as given by Wang and Chong, 2025).", "known_errors": "Our lab check was on OH, water and small molecules on oxides, half of them on TiO₂. r²SCAN missed 14 measured shifts between two lines of one element in one sample by 0.30 eV on average, or 11% of their mean size (HSE06 by 0.31 eV and PBEsol by 0.29 eV), and by 1.1 at most, and had the right sign in 14 of the 14 of 0.2 eV or more. It missed 4 distances between lines of unlike elements by 0.34 eV on average, or 0.16% (HSE06 by 0.26 eV and PBEsol by 0.53 eV), and by 0.5 at most. That met our own marks. It had no case like this one, with such a species on this sort of substrate, so these values' errors may be larger. On the molecules by which we chose the PAW files, r²SCAN's shifts differed on average from those of all-electron PySCF, whose whole core relaxes, by 0.18 eV for Si (7%; 6 molecules; 0.11 eV in the final-state part alone), 0.03 eV for O (2%; 8 molecules; 0.05 eV in the final-state part alone), 0.04 eV for N (1%; 8 molecules; 0.02 eV in the final-state part alone) and 0.05 eV for C (1%; 10 molecules; 0.03 eV in the final-state part alone). In tests on a few insulators and semiconductors, a line moved by 0.03 eV on average and 0.16 at most with the holes twice as far apart, at the same coverage (21 holes, in PBEsol); by 0.03 eV on average and 0.10 at most with a thicker slab (9 holes, in PBEsol); by 0.01 eV on average and 0.08 at most with a finer k-mesh (15 holes, in PBEsol); by 0.03 eV on average and 0.13 at most with a cutoff of 600 eV and exact projectors (9 holes, in r²SCAN). Between our thin slabs of one compound, the distance of the substrate's own lines from each other varies by up to about 0.4 eV (0.7 in SrTiO₃). No shift of a surface species from a free molecule was checked against measurements, and such a one also has the error of the face's vacuum level. The lines are for this coverage, and include the field of the species in the other cells. In three PBEsol tests outside metals, a quarter of the coverage moved a line by 0.14 to 0.37 eV, or 14 to 27% of the species' change to the vacuum level. A line also depends on its structure: bonds 0.02 Å shorter moved one molecule's Hf 4f by 0.22 eV.", "substrate": {"about": "Its own lines are of a hole on one atom near the clean slab's middle, which is only 4 Å under its outermost atoms, moved by their initial-state shifts to the mean of that element's atoms there.", "binding_energy_eV": {"Si 2p3/2": {"r²SCAN": 108.64, "HSE06": 108.69, "PBEsol": 108.4}, "O 1s": {"r²SCAN": 537.97, "HSE06": 537.95, "PBEsol": 537.94}}, "electronic_permittivity_in_the_slab's_middle_in_r²SCAN": 2.2, "change_of_the_vacuum_level_from_the_clean_face's_in_r²SCAN_eV": -0.61}, "lines": [{"line": "Si 2p3/2", "atom": "Si1", "which_is": "Si in C4H12NO3Si, bonded to N and 2 C, and to O of the surface", "atoms_like_it_with_itself": 1, "bond_lengths_ang": {"N": [1.78], "C": [1.85, 1.85], "surface O": [1.64]}, "height_over_the_clean_face's_outermost_heavy_atom_ang": 1.6, "binding_energy_eV": {"r²SCAN": 107.14, "HSE06": 107.18, "PBEsol": 107.05}, "shifts": [{"from": "the substrate's own line", "eV": {"r²SCAN": -1.51, "HSE06": -1.51, "PBEsol": -1.35}, "initial-state_part_in_r²SCAN_eV": -1.19, "final-state_part_in_r²SCAN_eV": -0.32}, {"from": "free SiMe2(NMe2)2's Si bonded to 2 N and 2 C", "eV": {"r²SCAN": 1.2, "HSE06": 1.21, "PBEsol": 1.15}, "initial-state_part_in_r²SCAN_eV": 1.64, "final-state_part_in_r²SCAN_eV": -0.44}], "in_r²SCAN": {"bader_charge_without_and_with_the_hole_e": [2.97, 2.47], "species'_gain_of_bader_electrons_with_the_hole": 0.21, "correction_for_the_hole's_images_already_included_eV": 2.23}}, {"line": "O 1s", "atom": "O2", "which_is": "O in C4H12NO3Si, bonded to H and O", "atoms_like_it_with_itself": 1, "bond_lengths_ang": {"H": [1.01], "O": [1.41]}, "hydrogen_bonds": ["accepted from O, 1.94 Å from the H", "accepted from O, 1.86 Å from the H", "donated to O, 1.56 Å from the H"], "height_over_the_clean_face's_outermost_heavy_atom_ang": 1.0, "doubt": "Its energy was slow to settle, probably as electrons drifted into a level that the hole pulls down. So every functional's value may include some or all of that transfer, and a measured line may be split, or lie higher. ", "binding_energy_eV": {"r²SCAN": 539.63, "HSE06": 539.75, "PBEsol": 539.61}, "shifts": [{"from": "the substrate's own line", "eV": {"r²SCAN": 1.66, "HSE06": 1.8, "PBEsol": 1.67}, "initial-state_part_in_r²SCAN_eV": 1.97, "final-state_part_in_r²SCAN_eV": -0.31}, {"from": "free O3's O bonded to O", "eV": {"r²SCAN": -2.12, "HSE06": -2.0, "PBEsol": -2.16}, "initial-state_part_in_r²SCAN_eV": -0.62, "final-state_part_in_r²SCAN_eV": -1.5}], "in_r²SCAN": {"bader_charge_without_and_with_the_hole_e": [-0.66, -0.4], "species'_gain_of_bader_electrons_with_the_hole": 0.13, "correction_for_the_hole's_images_already_included_eV": 2.21}}, {"line": "N 1s", "atom": "N3", "which_is": "N in C4H12NO3Si, bonded to 2 C and Si", "atoms_like_it_with_itself": 1, "bond_lengths_ang": {"C": [1.46, 1.48], "Si": [1.78]}, "hydrogen_bonds": ["accepted from O, 1.62 Å from the H"], "height_over_the_clean_face's_outermost_heavy_atom_ang": 1.8, "binding_energy_eV": {"r²SCAN": 404.74, "HSE06": 404.82, "PBEsol": 404.87}, "shifts": [{"from": "free SiMe2(NMe2)2's N bonded to 2 C and Si", "eV": {"r²SCAN": 1.09, "HSE06": 1.14, "PBEsol": 1.06}, "initial-state_part_in_r²SCAN_eV": 1.84, "final-state_part_in_r²SCAN_eV": -0.75}], "in_r²SCAN": {"bader_charge_without_and_with_the_hole_e": [-1.47, -1.3], "species'_gain_of_bader_electrons_with_the_hole": 0.13, "correction_for_the_hole's_images_already_included_eV": 2.24}}, {"line": "C 1s", "atom": "C4", "which_is": "C in C4H12NO3Si, bonded to 3 H and N", "atoms_like_it_with_itself": 1, "bond_lengths_ang": {"H": [1.09, 1.09, 1.09], "N": [1.48]}, "height_over_the_clean_face's_outermost_heavy_atom_ang": 1.7, "binding_energy_eV": {"r²SCAN": 291.52, "HSE06": 291.56, "PBEsol": 291.46}, "shifts": [{"from": "free SiMe2(NMe2)2's C bonded to 3 H and N", "eV": {"r²SCAN": 0.48, "HSE06": 0.51, "PBEsol": 0.44}, "initial-state_part_in_r²SCAN_eV": 1.13, "final-state_part_in_r²SCAN_eV": -0.65}], "in_r²SCAN": {"bader_charge_without_and_with_the_hole_e": [0.29, -0.79], "species'_gain_of_bader_electrons_with_the_hole": 0.07, "correction_for_the_hole's_images_already_included_eV": 2.24}}, {"line": "O 1s", "atom": "O5", "which_is": "O in C4H12NO3Si, bonded to 2 O", "atoms_like_it_with_itself": 1, "bond_lengths_ang": {"O": [1.41, 1.47]}, "height_over_the_clean_face's_outermost_heavy_atom_ang": 2.2, "doubt": "Its energy was slow to settle, probably as electrons drifted into a level that the hole pulls down. So every functional's value may include some or all of that transfer, and a measured line may be split, or lie higher. ", "binding_energy_eV": {"r²SCAN": 540.82, "HSE06": 541.03, "PBEsol": 540.87}, "shifts": [{"from": "the substrate's own line", "eV": {"r²SCAN": 2.85, "HSE06": 3.08, "PBEsol": 2.93}, "initial-state_part_in_r²SCAN_eV": 3.34, "final-state_part_in_r²SCAN_eV": -0.49}, {"from": "free O3's O bonded to 2 O", "eV": {"r²SCAN": -6.47, "HSE06": -6.49, "PBEsol": -6.38}, "initial-state_part_in_r²SCAN_eV": -4.25, "final-state_part_in_r²SCAN_eV": -2.22}], "in_r²SCAN": {"bader_charge_without_and_with_the_hole_e": [-0.06, 0.02], "species'_gain_of_bader_electrons_with_the_hole": 0.14, "correction_for_the_hole's_images_already_included_eV": 2.25}}, {"line": "O 1s", "atom": "O6", "which_is": "O in C4H12NO3Si, bonded to C and O", "atoms_like_it_with_itself": 1, "bond_lengths_ang": {"C": [1.41], "O": [1.47]}, "height_over_the_clean_face's_outermost_heavy_atom_ang": 2.7, "doubt": "Its energy was slow to settle, probably as electrons drifted into a level that the hole pulls down. So every functional's value may include some or all of that transfer, and a measured line may be split, or lie higher. ", "binding_energy_eV": {"r²SCAN": 539.42, "HSE06": 539.6, "PBEsol": 539.44}, "shifts": [{"from": "the substrate's own line", "eV": {"r²SCAN": 1.45, "HSE06": 1.64, "PBEsol": 1.49}, "initial-state_part_in_r²SCAN_eV": 1.99, "final-state_part_in_r²SCAN_eV": -0.54}, {"from": "free O3's O bonded to O", "eV": {"r²SCAN": -2.33, "HSE06": -2.16, "PBEsol": -2.34}, "initial-state_part_in_r²SCAN_eV": -0.6, "final-state_part_in_r²SCAN_eV": -1.73}], "in_r²SCAN": {"bader_charge_without_and_with_the_hole_e": [-0.59, -0.34], "species'_gain_of_bader_electrons_with_the_hole": 0.11, "correction_for_the_hole's_images_already_included_eV": 2.26}}, {"line": "C 1s", "atom": "C7", "which_is": "C in C4H12NO3Si, bonded to 3 H and Si", "atoms_like_it_with_itself": 2, "bond_lengths_ang": {"H": [1.09, 1.09, 1.09], "Si": [1.85]}, "height_over_the_clean_face's_outermost_heavy_atom_ang": 1.8, "binding_energy_eV": {"r²SCAN": 289.8, "HSE06": 289.83, "PBEsol": 289.82}, "shifts": [{"from": "free SiMe2(NMe2)2's C bonded to 3 H and Si", "eV": {"r²SCAN": 0.22, "HSE06": 0.24, "PBEsol": 0.19}, "initial-state_part_in_r²SCAN_eV": 0.76, "final-state_part_in_r²SCAN_eV": -0.54}], "in_r²SCAN": {"bader_charge_without_and_with_the_hole_e": [-0.88, -1.42], "species'_gain_of_bader_electrons_with_the_hole": 0.08, "range_of_the_like_atoms'_initial-state_shifts_from_this_one_eV": [0.0, 0.25], "correction_for_the_hole's_images_already_included_eV": 2.24}}, {"line": "C 1s", "atom": "C8", "which_is": "C in C4H12NO3Si, bonded to 2 H, O and N", "atoms_like_it_with_itself": 1, "bond_lengths_ang": {"H": [1.09, 1.1], "O": [1.41], "N": [1.46]}, "height_over_the_clean_face's_outermost_heavy_atom_ang": 2.9, "binding_energy_eV": {"r²SCAN": 293.33, "HSE06": 293.44, "PBEsol": 293.25}, "shifts": [{"from": "free SiMe2(NMe2)2's C bonded to 3 H and N", "eV": {"r²SCAN": 2.29, "HSE06": 2.39, "PBEsol": 2.24}, "initial-state_part_in_r²SCAN_eV": 3.04, "final-state_part_in_r²SCAN_eV": -0.75}], "in_r²SCAN": {"bader_charge_without_and_with_the_hole_e": [0.89, -0.27], "species'_gain_of_bader_electrons_with_the_hole": 0.1, "correction_for_the_hole's_images_already_included_eV": 2.31}}, {"line": "O 1s", "atom": "O9", "which_is": "surface O bonded to Si, and to Si of the species", "atoms_like_it_with_itself": 1, "bond_lengths_ang": {"Si": [1.61], "species Si": [1.64]}, "height_over_the_clean_face's_outermost_heavy_atom_ang": 0.0, "binding_energy_eV": {"r²SCAN": 537.8, "HSE06": 537.76, "PBEsol": 537.79}, "shifts": [{"from": "the substrate's own line", "eV": {"r²SCAN": -0.18, "HSE06": -0.2, "PBEsol": -0.15}, "initial-state_part_in_r²SCAN_eV": -0.11, "final-state_part_in_r²SCAN_eV": -0.07}], "in_r²SCAN": {"bader_charge_without_and_with_the_hole_e": [-1.63, -0.91], "correction_for_the_hole's_images_already_included_eV": 2.11}}], "agreement_of_the_functionals": {"shifts_whose_sign_they_agree_on": 13, "shifts_whose_sign_they_disagree_on": 0, "their_mean_span": "0.13 eV, or 7% of the shifts' mean size"}, "clean_face's_top_atoms'_binding_energies_in_r²SCAN_eV": ["O bonded to H and Si, 0.3 Å deep: 538.52", "Si bonded to 4 O, 1.4 Å deep: 108.74", "O bonded to 2 Si, 1.3 Å deep: 538.13", "Si bonded to 4 O, 1.8 Å deep: 108.64", "O bonded to 2 Si, 1.9 Å deep: 538.04", "Si bonded to 4 O, 2.3 Å deep: 108.73", "O bonded to 2 Si, 2.9 Å deep: 537.98", "Si bonded to 4 O, 2.9 Å deep: 108.63"], "structure": {"about": "In Å, with z along the outward normal. The atoms with lines are numbered, and the rest of the species and the slab's nearest atoms follow.", "cell_ang": [[12.857, 0.0, 0.0], [-2.052, 12.692, 0.0], [0.0, 0.0, 22.0]], "atoms": ["Si1 0.00 0.00 0.00", "O2 -4.74 0.89 -0.61", "N3 -1.57 -0.82 0.19", "C4 -1.48 -2.30 0.17", "O5 -4.48 0.33 0.66", "O6 -3.15 0.80 1.09", "C7 -0.23 1.82 0.24", "C8 -2.35 -0.35 1.34", "O9 0.50 -0.34 -1.52", "H -0.48 2.07 1.27", "H 0.71 2.33 0.00", "H -1.01 2.22 -0.40", "C 1.23 -0.75 1.16", "H 2.19 -0.24 1.07", "H 1.40 -1.81 0.93", "H 0.92 -0.68 2.21", "H -1.71 -0.02 2.17", "H -2.99 -1.16 1.70", "H -4.27 0.24 -1.22", "H -0.85 -2.61 -0.66", "H -2.47 -2.72 0.02", "H -1.05 -2.70 1.09", "O -3.21 -0.71 -1.86", "Si 0.73 0.36 -2.95", "H -2.48 -0.70 -1.14", "H -3.67 2.34 -1.06", "H -6.26 1.95 -1.21", "O -3.04 3.01 -1.37", "O 0.81 -3.90 -1.84", "O 0.94 -0.77 -4.07", "O -0.58 1.22 -3.33", "O 2.01 1.35 -2.87", "O -5.99 0.44 -3.41", "O -6.70 2.49 -1.87", "Si -3.16 -1.34 -3.35", "H 1.72 -3.74 -1.55", "O -2.28 -2.70 -3.39", "O -4.66 -1.75 -3.78", "Si -2.98 3.54 -2.88", "O -1.72 4.55 -2.90", "Si -6.14 -1.11 -3.87", "Si -6.84 1.82 -3.35", "O 3.12 -1.98 -3.33"]}, "run_times": ["the ground state of a slab in VASP, in PBEsol and then r²SCAN and then HSE06, with its answer to a field (132 atoms): 1,352 s on 16 vCPUs (Intel Xeon).", "a core hole of a slab in VASP, in PBEsol and then r²SCAN and then HSE06, 9 runs (132 atoms): 790 to 2,000 s each on 16 vCPUs (AMD EPYC, Intel Xeon)."]}